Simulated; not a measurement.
{"formula": "FeB4", "space_group": "Pnnm", "property": "surface energy and work function", "of": {"face": "(1 0 0)", "terminations": ["Fe, with B at 0.73 Å beneath it as cut", "B, with 2 B at 0.40 Å beneath it as cut"]}, "method": {"name": "r²SCAN on a slab", "program": "dft", "known_error": "In our r²SCAN tests on four faces of Fe and Ni, work functions were 0.25 to 1.0 eV too low, and Fe's mean surface energy matched measurement; other magnets' are untested."}, "notes": ["The slab was started in the crystal's magnetic order, and no other was tried at the face.", "The surface stress is rough: in our test on one face of a metal, it went from 0.8 to 1.9 N/m with the mesh and the thickness.", "The cut breaks 38.1 Fe–B (1.99 to 2.24 Å) and 19.1 B–B (1.88 to 1.98 Å) bonds per nm², for the two new faces together.", "The slab's two sides differ, so its energy and stress are their means, and any pair of numbers is in the order of the terminations.", "The slab is bare and stoichiometric. A learned potential (PET-OMat) chose its cut and starting positions, from which r²SCAN relaxed it, with its middle held. A reconstruction may have been missed, and no other thickness was tried.", "The remaining notes are on the crystal's structure and ground state.", "The measured crystal that matches it was made under high pressure, and may be only metastable at normal pressure.", "r²SCAN puts the magnetic metals Cr, Fe and Co too low in energy beside many of their compounds, so one that has been made can seem unstable, most of all where that element is among its competing phases."], "caution": "The crystal's structure or ground state is in some doubt; see the notes after the results.", "structure": {"cell": {"a": 4.515, "b": 5.251, "c": 2.997}, "sites": [["Fe", "2a", 0, 0, 0], ["B", "4g", 0.1618, 0.3731, 0], ["B", "4g", 0.2478, 0.6874, 0]], "relaxed_in": "r²SCAN", "starting_structure": "a measured one from the Crystallography Open Database", "slab": {"atoms": 30, "thickness_A": 13.5, "surface_cell": {"a": 3.0, "b": 5.25, "gamma": 90.0}}}, "values": {"mean_surface_energy_J_per_m2": 2.36, "work_function_eV": [4.11, 6.09], "mean_tensile_surface_stress_averaged_over_directions_N_per_m": 2.7, "outer_atoms_move_out_from_slab_middle_A": [{"Fe": -0.13}, {"B": -0.08}]}, "ground_state": {"method": "r²SCAN", "program": "dft", "energy_above_hull_meV_per_atom": 14, "magnetic_order": "ferromagnetic", "kind_of_order_is_decided_in_this_method": false}, "notes_on_the_results": {"notes": ["Another cut of this face gives 2.3 J/m².", "Another cut of this face gives 2.22 J/m².", "The remaining notes are on the crystal's structure and ground state.", "The magnetic order is undecided, since the lowest states are too close to rank with confidence. DFT often gives a metal weak moments that the real one lacks, so this one's may not be real."]}, "run_times": {"this_property": ["The learned potential PET-OMat, first guess at the structure, which DFT may not use (10 atoms): 6 s on 4 vCPUs (AMD EPYC).", "The learned potential PET-OMat, screening and relaxations of candidate slabs, 3 runs (at most 96 atoms): from 63 s (1 face) to 3.2 min (13 faces) on 16 vCPUs (AMD EPYC), summing to 5.3 min.", "r²SCAN relaxation in a fixed cell, 8 runs (spin-polarised, cell with vacuum): from 3.3 min (40 atoms, 52 k-points, 7 steps) to 17 min (60 atoms, 52 k-points, 6 steps) on 16 vCPUs, summing to 75 min.", "r²SCAN single point, 15 runs: from 14 s (10 atoms, 2,860 k-points) to 9.5 min (50 atoms, 110 k-points, spin-polarised, cell with vacuum) on 16 vCPUs, summing to 46 min.", "r²SCAN relaxation in a fixed cell, with its SCF unconverged (20 atoms, 104 k-points, spin-polarised, cell with vacuum): 3.4 min on 16 vCPUs (Intel Xeon).", "Together these used 35 vCPU-hours.", "These runs were for 7 cuts of its faces together."]}}